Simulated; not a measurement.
{"formula": "Sr2Pd6As3", "space_group": "P-62m", "property": "optical response and colour of a metal", "method": {"name": "r²SCAN", "program": "dft", "known_error": "In our tests on 21 metals, its reflectance near 633 nm missed the measured one by 4 percentage points in the median, but by 19 to 28 in copper, TiN and AuAl₂, and in an earlier test by 38 in VN."}, "notes": ["The spectrum is that of independent particles, without local fields or spin–orbit coupling. The free electrons' damping isn't calculated, but taken as 0.1 eV. The transitions between bands are smeared by 0.1 eV, and their lifetimes, which would smooth peaks and dips, are left out.", "A reflectance is a flat surface's at normal incidence, and the colour is that of its mirror reflection in daylight. They and ε are means over polarisations. The film is free-standing and has that mean ε, and the sunlight is AM1.5G. The sphere is far smaller than the wavelength, and a value for a range is a mean over photon energy. The dip is the lowest clear local minimum from 390 to 750 nm, and its place is only rough.", "The lowest plasmon is taken as the first energy at which ε₁ rises through zero with an ε₂ under 2, or under 5 if that zero is sharp. The strongest peak of energy loss can lie far higher. Over 8 eV ε₁ often grazes zero, so the plasmon can be many eV wide, and another zero could have counted. Its energy hasn't been tested against measurement."], "structure": {"cell": {"a": 7.489, "c": 4.403}, "sites": [["Sr", "2c", "1/3", "2/3", 0], ["Pd", "3f", 0.2083, 0, 0], ["Pd", "3g", 0.7064, 0, 0.5], ["As", "3g", 0.3653, 0, 0.5]], "relaxed_in": "r²SCAN", "starting_structure": "a calculated one from the Alexandria database"}, "values": {"unscreened_plasma_energy_of_free_electrons_eV": 2.7, "least_unscreened_plasma_energy_over_polarisations_eV": 2.5, "polarisation_of_plasmon_and_onset": "along c", "lowest_plasmon_eV": 11.86, "interband_onset_eV": null, "reflectance_percent": {"450 nm": 51, "550 nm": 51, "633 nm": 52, "650 nm": 52}, "permittivity_at_633_nm": {"ε1": 1.9, "ε2": 19}, "dip_in_reflectance": {"wavelength_nm": 510, "reflectance_percent": 50}, "interband_ε2": {"0.5 eV": 39, "0.75 eV": 39, "1 eV": 25, "1.25 eV": 29, "1.5 eV": 22, "2 eV": 19, "3 eV": 10, "5 eV": 4.4}, "colour_CIELAB": {"L*": 77, "a*": 2, "b*": 0, "C*": 2}, "sunlight_absorbed_by_an_opaque_piece_percent": 46, "daylight_through_a_10_nm_film_percent": 27, "width_of_hyperbolic_range_eV": 0.0, "absorption_of_a_small_sphere_in_water_um2_per_um3": {"400 to 700 nm": 18, "700 to 1350 nm": 5.4}, "mean_interband_ε2_from_800_to_2500_nm": 30}, "ground_state": {"method": "r²SCAN", "program": "dft", "energy_above_hull_meV_per_atom": 11, "magnetic_order": "none"}, "notes_on_the_results": {"notes": ["The free electrons' plasma energy is 2.70 eV (2.5 across c and 3.1 along c). The plasmon is given for light polarised along c, where the crystal conducts best. That polarisation's ε₁ first rises through zero at 0.66 eV, but with an ε₂ of 28 that is too damped to count as a plasmon. The lowest zero that is sharp, or has little loss, is the plasmon at 11.86 eV.", "Up to 8 eV, the mean ε₂ of the transitions between bands has a local peak of 41 at 0.6 eV. For light polarised along c, the ε₂ of the transitions between bands is already over 1 at 0.3 eV, the lowest energy that is looked at, so no onset is given. A clear window, in which it stays under 1 just above the plasmon, is looked for only where the plasmon lies under 5 eV.", "At 633 nm, by axis, ε is −1.6 + 16i across c and 8.9 + 23i along c.", "The absorption of a small sphere of it in water has no strong, clear peak between 0.5 and 5 eV, but rises to 58 μm² per μm³ by 5 eV. The sphere's plasmon needs ε₁ near −3.5 and a small ε₂.", "From 1.34 eV to 2.17 eV, ε₁ is negative for one polarisation and positive for another, and that is the widest of several such stretches. But to count as hyperbolic it has to be larger in size than ε₂ in both, and no such range is 0.05 eV wide. Within that stretch it comes nearest at 1.76 eV, where ε is −3.7 + 20i across c and 11 + 16i along c."]}, "run_times": {"this_property": ["r²SCAN single point with independent-particle optics (11 atoms, 360 k-points, 190 bands, k·p interpolation between the k-points): 1.8 min on 4 vCPUs (AMD EPYC)."]}}